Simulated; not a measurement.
{"material": "amorphous Zr₉₅Ti₅ oxide", "nominal_atomic_percent": {"O": 66.67, "Ti": 1.67, "Zr": 31.67}, "how_its_cells_were_made": "The learned potential PET-MAD-S 1.6 cooled 6 melts of about 99 atoms (starting temperature 3500 to 3800 K) at 78 to 240 K/ps, with its pressure corrected to DFT's, to 45% of their starting temperature, and then to 300 K in a few ps. VASP, in r²SCAN+rVV10 without spin, then relaxed each glass's atoms and volume at 0 K. Springs kept the hot anions from pairing. So fast a quench leaves more disorder than a real glass has, and the composition may really crystallise or unmix.", "cells": 6, "density": {"method": "The volume that VASP's r²SCAN+rVV10 gave after the learned potential's quench.", "known_error": "It was 4% from the measured density (root mean square) in 45 oxide glasses and dense films.", "g_per_cm3": 5.6}, "thermal_conductivity": {"method": "Calculated by the harmonic theory of Allen and Feldman, in r²SCAN+rVV10 without spin, by our plane-wave PAW DFT code. That relaxed each cell's atoms again at its volume, to 0.003 eV/Å, and found its force constants by perturbation theory, at 500 eV and Γ. They were interpolated to 4×4×4 wavevectors, with the long-ranged forces of the Born charges. A mode's diffusivity sums its couplings to the others by the heat flux, and we gave that sum's delta function a Gaussian's standard deviation of 1.2 meV, which is four spacings of the lower half of the modes. The modes have Bose–Einstein statistics, and the structure is frozen at every temperature. Anharmonicity, the long free paths of sound waves, any electrons' heat and a film's interfaces are left out.", "known_error": "It usually reads low, and it failed its check on films. For about 55 bulk oxide glasses at room temperature, it gave a median 0.8 of the measured value, and 0.65 to 1.1 for eight in ten. About a quarter of those were measured as diffusivities, which we multiplied by our own heat capacities. For 19 oxide and nitride films the median was 0.8 too, but that range was 0.5 to 1.6, and it predicted the changes between one laboratory's films no better than assuming none. In–Zn and In–Ga–Zn oxides read 0.45 to 0.75, and no oxide of Hf or Zr could be checked. Other temperatures are nearly unchecked, and the cold values can be much lower still, as Si₃N₄'s was at 100 K.", "numerical_tests": "In tests on three to fourteen oxide cells each, other k-points, a higher cutoff or HSE06 moved the value at 300 K by under 2%. Twice the atoms moved Al₂O₃'s by 2%, and SiO₂'s by −1 ± 8%. VASP's force constants, with our own sum, agreed within 3% in two cells.", "cautions": ["Some of these results are doubtful; see the notes after them."], "at_300_k_w_per_m_k": 1.1, "its_standard_error_over_the_cells": 0.02, "by_cell_at_300_k_w_per_m_k": {"1": 1.04, "2": 1.15, "3": 1.09, "4": 1.08, "5": 1.12, "6": 1.13}, "thermal_diffusivity_at_300_k_mm2_per_s": 0.421, "by_temperature_w_per_m_k": {"100 K": 0.512, "150 K": 0.744, "200 K": 0.909, "250 K": 1.02, "300 K": 1.1, "400 K": 1.2, "500 K": 1.25, "600 K": 1.28}, "notes_on_the_results": {"cautions": ["In cells 2 and 6, the Bragg reflections are near or over our limit for a glass, so there may be some crystalline order."]}}, "minimum_thermal_conductivity": {"method": "Cahill and Pohl's formula, for comparison, with the speeds of sound from Voigt's averages of VASP's r²SCAN+rVV10 elastic constants. For those a learned potential proposed how the ions follow a strain.", "known_error": "For about 75 oxides and nitrides, the value at 300 K was a median 1.0 times the measured one, and 0.7 to 1.6 for eight in ten. Such cells' Young's moduli average about a fifth under the measured ones, so the speeds are probably a tenth low.", "longitudinal_and_transverse_speeds_km_per_s": [6.19, 3.17], "at_300_k_w_per_m_k": 1.1, "at_high_temperature_w_per_m_k": 1.3}, "thermodynamics": {"method": "Our harmonic sums over the same r²SCAN+rVV10 modes of our DFT code, at constant volume.", "known_error": "They weren't checked against measurements. They leave out anharmonicity, expansion, the glass transition and the configurational entropy.", "heat_capacity_j_per_g_k": {"100 K": 0.173, "150 K": 0.279, "200 K": 0.362, "250 K": 0.423, "300 K": 0.467, "400 K": 0.522, "500 K": 0.553, "600 K": 0.571}, "vibrational_entropy_at_300_k_j_per_k_and_mole_of_atoms": 18.3, "zero_point_energy_mev_per_atom": 68.9}, "vibrations": {"method": "Our sums over the same harmonic r²SCAN+rVV10 modes and Allen–Feldman diffusivities of our DFT code, with the cells pooled. A participation ratio is 1 where all atoms share a mode's energy equally.", "known_error": "They weren't checked against measurements. In four cells of various glasses, VASP's wavenumbers agreed within about 5 cm⁻¹ (root mean square). So small a cell describes the lowest band poorly, and overstates a localised mode's participation ratio.", "columns": ["per cent of the modes", "their mean diffusivity in mm²/s", "per cent of the conductivity at 300 K", "their mean participation ratio at Γ", "per cent of the infrared intensity at Γ, by the Born charges of every cell"], "by_wavenumber_per_cm": {"0 to 50": [1.0, 1.336, 4.0, 0.22, 0.1], "50 to 100": [4.6, 0.696, 10.0, 0.26, 1.1], "100 to 150": [8.2, 0.546, 13.6, 0.3, 1.9], "150 to 200": [8.8, 0.507, 13.3, 0.36, 4.1], "200 to 250": [8.9, 0.457, 11.6, 0.41, 7.8], "250 to 300": [9.1, 0.403, 10.0, 0.45, 12.1], "300 to 350": [8.8, 0.352, 7.9, 0.46, 15.6], "350 to 400": [8.3, 0.346, 6.9, 0.44, 16.1], "400 to 450": [8.2, 0.347, 6.4, 0.42, 14.2], "450 to 500": [7.6, 0.331, 5.2, 0.4, 9.6], "500 to 550": [7.5, 0.3, 4.3, 0.37, 6.4], "550 to 600": [5.7, 0.278, 2.7, 0.33, 4.4], "600 to 650": [3.1, 0.219, 1.1, 0.3, 1.9], "650 to 700": [3.9, 0.259, 1.4, 0.33, 1.6], "700 to 750": [3.5, 0.237, 1.0, 0.24, 1.4], "750 to 800": [2.1, 0.177, 0.4, 0.13, 0.9], "800 to 850": [0.7, 0.104, 0.1, 0.06, 0.6], "850 to 900": [0.1, 0.191, 0.0, 0.02, 0.2]}}, "dielectric_response": {"method": "Perturbation theory in r²SCAN+rVV10 by our DFT code, on a shifted 2×2×2 mesh, with the ions' part from the harmonic modes at Γ. One soft mode can dominate that part in a cell, so these are medians over every cell.", "known_error": "These weren't themselves checked against measurements. In 356 oxide cells both constants were a median 2% above those of a method in VASP, whose static constant erred by about 25% against measured oxides. That one was 1.6 to 1.8 times too high for five of nine films with much La or Zr, and only 0.4 to 0.6 of the four highest measured constants, those of Nb₂O₅, SrTa₂O₆, LaLuO₃ and a bismuth borate.", "electronic_dielectric_constant": 4.98, "static_dielectric_constant": 27.6, "mean_born_charges_e": {"O": -2.6, "Ti": 4.78, "Zr": 5.23}}, "notes_on_the_results": {"remarks": ["1 of the 6 melts showed Bragg peaks at first, and ended amorphous only when cooled again, faster."]}, "run_times": ["r²SCAN+rVV10 relaxation, perturbation theory with a field and Allen–Feldman sums in our DFT code, 6 runs (99 atoms): 326 to 610 s each on 16 vCPUs (AMD EPYC)."]}